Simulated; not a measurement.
{"formula": "Ba2CeUO6", "space_group": "C2/m", "property": "magnetic ordering temperature, exchange couplings and magnons", "method": {"name": "r²SCAN+U (U = 1 eV on Ce and 1 eV on uranium) fit to collinear orders' energies, with a classical Monte Carlo", "program": "The DFT code and UppASD 6.0.2", "known_error": "Our tests had too few crystals with such spins to give its error."}, "notes": ["Because of the f moments of Ce and U, none of the figures below is given as a value.", "The couplings are from the energies of collinear orders, with the relaxed crystal held. 23 runs were made, in cells of up to 20 atoms. The k-meshes have 32 to 60 points.", "The Curie–Weiss temperature is much rougher than an ordering temperature, and can have the wrong sign where couplings compete.", "With the same couplings, quantum spins S would have mean-field and Curie–Weiss temperatures (S + 1)/S times as large as these classical ones.", "With a U the couplings and magnons may still be too strong. Classical spins order too low, which can hide that in the temperature.", "The remaining notes are on the crystal's structure and ground state.", "The ground state's moments on uranium are the spins alone, without the orbital moments that spin–orbit coupling brings. The real moments on uranium, and their order, may be quite different, or they may vanish.", "In our tests on UO₂, CeO₂ and CeF₃, the gap in r²SCAN+U was about 1 to 3 eV too narrow (against the measured gaps in Chen and Kaltsoyannis, J. Phys. Chem. C 126, 11426, 2022; Lukens et al., Chemical Science, 2023; and Itoh et al., Journal of Luminescence, 2009).", "With spin–orbit coupling a gap in r²SCAN+U is usually too narrow, so it needn't be nearer the real one than the gap without.", "r²SCAN+U can choose the wrong magnetic order, or give one to a crystal that really has none."], "structure": {"cell": {"a": 10.81, "b": 6.254, "c": 6.317, "beta": 125.32}, "sites": [["Ba", "4i", 0.2489, 0, 0.7374], ["Ce", "2a", 0, 0, 0], ["U", "2d", 0, 0.5, 0.5], ["O", "4i", 0.2639, 0, 0.1745], ["O", "8j", 0.0508, 0.2596, 0.3144]], "relaxed_in": "r²SCAN+U (U = 1 eV on Ce and 1 eV on uranium)", "starting_structure": "a guess, made by putting other elements into another crystal's structure, and relaxing or resizing it with learned potentials"}, "values": {"curie_temperature_K": null}, "ground_state": {"method": "r²SCAN+U", "program": "dft", "energy_above_hull_meV_per_atom": 0, "magnetic_order": "ferrimagnetic"}, "notes_on_the_results": {"notes": ["They are fitted to E = −Σ J e·e over pairs of unit vectors, so a positive J favours parallel spins. There are 13 couplings, out to 8.8 Å, which take in those of longer bonds. The fit has no separate term for 2 bonds within that reach, the shortest at 7.68 Å, so their couplings are either missing or taken in by others. The fit misses the energies by 0.00 meV per spin, where those energies span 3.0 meV per spin. The spins are Ce 1.0 and U 1.0 μB, by the orders' net moments. Spin–orbit coupling is left out, and the functional describes the f moments of Ce and U badly, so what follows may be far from the truth.", "The chief couplings in meV, each with the first atom's number of such neighbours and how their spins lie: Ce–U −0.46 (2 at 4.41 Å, opposed), −0.50 (4 at 4.44 Å, opposed), −0.02 (4 at 7.65 Å, opposed); Ce–Ce 0.00 (6 at 6.25 Å, parallel), 0.00 (4 at 6.28 Å, parallel), 0.00 (2 at 6.32 Å, parallel), +0.01 (2 at 8.82 Å, parallel); U–U 0.00 (6 at 6.25 Å, parallel), 0.00 (4 at 6.28 Å, parallel), 0.00 (2 at 6.32 Å, parallel), −0.16 (2 at 8.82 Å, parallel).", "All of one atom's couplings add up to: Ce +3.01, U +2.68 meV. In such a sum each counts as positive where it favours this order. In the model, parallel spins lie 3.0 meV per spin above this order, with the structure held.", "In the model this order is stable against every small turn, so no spiral, canting or other order lies lower.", "In a classical Monte Carlo (UppASD) it orders at 7.7 K, against 11 K in mean field. The Curie–Weiss temperature is −12 K for these classical spins.", "Magnons, by UppASD's linear spin-wave theory without anisotropy: their band is 6.1 meV wide, and long waves travel at 2.5 km/s in the fastest direction and 1.4 in the slowest.", "The remaining notes are on the crystal's structure and ground state.", "The crystal's relaxation began in space group P-1 with 10 atoms in the primitive cell, and ended within 0.03 Å of the higher symmetry of space group C2/m."]}, "run_times": {"this_property": ["r²SCAN+U single point, 2 runs (10 atoms, 60 k-points, spin-polarised): 70 to 72 s each on 4 vCPUs (Intel Xeon).", "r²SCAN+U single point, 21 runs (20 atoms, spin-polarised): from 24 s to 90 s (both of those: 36 k-points) on 16 vCPUs, summing to 20 min.", "UppASD, classical Heisenberg Monte Carlo temperature scan with the model's ground state and spin waves (2 spins and 24 couplings per cell, supercells of some thousands of spins): 15 s on 16 vCPUs (Intel Xeon).", "Together these used 5.4 vCPU-hours."]}}